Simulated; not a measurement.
{"formula": "Y3Zn3Ga2", "space_group": "Cmcm", "property": "orbital make-up of the electronic states", "method": {"name": "r²SCAN, with Löwdin's projections of the states", "program": "our DFT code", "known_error": "In our tests on 61 crystals, our DFT code and VASP agreed within 0.05 eV on a centre and 1 point on a share nine times in ten, but another choice of orbitals often changes a share by 10 to 60% of itself, and typically moves a centre by 0.1 eV, or by 0.3 for an early metal's d and 0.7 for a metal's p."}, "notes": ["Our DFT code projects the states on free atoms' orbitals, made orthogonal by Löwdin's method, and our own script averages over energy, so counts and shares are approximate.", "A shell's centre is the mean energy of the middle 80% of its filled states, over all its element's atoms, and its marks are the means around their 10% and 90% points. Its count includes its share of the bonds, so a formally empty shell has one too.", "In our tests against measurement (in arXiv:1505.05245 and arXiv:2007.11150), r²SCAN put the d states of Zn and Cd 1.6 to 3.2 eV too high.", "Energies are from the Fermi level, and states are counted down to −17 eV. A shell may have gaps between its marks, so its centre is a mean and needn't be a level. Weight in a distant band can pull a mark far out, and the centre too.", "Densities of states are of both spins, and are converged to about 5%, except beside narrow peaks and in dips. Those at the Fermi level are averaged over about 0.1 eV, so beside a steep edge they take in its tail.", "The rest of the states lies in shells that aren't named, such as most elements' outer s, or in no orbital, as between the atoms. Most metals' empty p shells aren't projected on, so their neighbours' counts and shares take in part of that weight.", "The d shell of Y is wide enough to take in part of the neighbours' states, so its weight in the filled states and at the Fermi level can be too high."], "structure": {"cell": {"a": 4.345, "b": 10.495, "c": 14.546}, "sites": [["Y", "4c", 0, 0.1276, 0.25], ["Y", "8f", 0, 0.4064, 0.1079], ["Zn", "4c", 0, 0.8402, 0.25], ["Zn", "8f", 0, 0.1153, 0.0353], ["Ga", "8f", 0, 0.2991, 0.603]], "relaxed_in": "r²SCAN", "starting_structure": "a calculated one from the Alexandria database"}, "values": {"filled_shells": {"Y 4d": {"electrons_per_atom": 2.2, "centre_eV": -1.94, "lower_mark_eV": -6.0, "upper_mark_eV": -0.3}, "Zn 3d": {"electrons_per_atom": 9.9, "centre_eV": -7.36, "lower_mark_eV": -7.7, "upper_mark_eV": -7.1}, "Ga 4s": {"electrons_per_atom": 1.3, "centre_eV": -6.62, "lower_mark_eV": -8.6, "upper_mark_eV": -2.9}, "Ga 4p": {"electrons_per_atom": 3.0, "centre_eV": -2.31, "lower_mark_eV": -5.9, "upper_mark_eV": -0.6}}, "states_at_the_fermi_level_per_eV_per_atom": 0.41, "mean_states_per_eV_per_atom_in_ranges_from_the_fermi_level": {"−1.5 to 0 eV": 0.62, "−0.3 to 0 eV": 0.42, "0 to 0.3 eV": 0.68, "0 to 1.5 eV": 0.52}, "shares_at_the_fermi_level_percent": {"Y 4d": 67, "Ga 4p": 16, "Zn 3d": 1, "Ga 4s": 1, "the rest": 15}, "states_at_the_fermi_level_per_eV_per_atom_of_its_element": {"Y 4d": 0.73, "Zn 3d": 0.013, "Ga 4s": 0.015, "Ga 4p": 0.27}}, "ground_state": {"method": "r²SCAN", "program": "our DFT code", "energy_above_hull_meV_per_atom": 44, "magnetic_order": "none"}, "notes_on_the_results": {"notes": ["Within 1.5 eV of the Fermi level the density of states, per eV and atom and averaged over about 0.1 eV, is highest (0.87) at +0.25 eV. It stays above half of that from +0.03 to +0.78 eV. Within 1.5 eV of the Fermi level it is lowest (0.25) at +1.00 eV."]}, "run_times": {"this_property": ["Our DFT code, r²SCAN single point with density of states (16 atoms, 243 k-points, 1,280-point k-mesh for the density of states): 58 s on 16 vCPUs (AMD EPYC)."]}}